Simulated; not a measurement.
{"formula": "CaY2SnO6", "space_group": "R-3", "property": "electric field gradients and quadrupole couplings", "method": {"name": "r²SCAN", "program": "dft", "known_error": "In our tests on 74 crystals, 83 quadrupole couplings of various elements lay typically 10% from the measured ones, and within 25% four times in five, though small ones can be far off."}, "notes": ["The gradients are for atoms at rest. Vzz is the tensor's principal value of largest size. A coupling is the size of eQVzz/h, for the isotope's tabulated quadrupole moment Q (Stone, IAEA, INDC(NDS)-0833, 2021).", "Spin–orbit coupling is left out, which can move the gradients at and beside Sn. In our tests it moved some heavy elements' by next to nothing, and Bi's in Bi₂Se₃ by over half.", "The remaining notes are on the crystal's structure and ground state.", "The gap in r²SCAN is typically 20 to 30% too narrow, by our tests."], "values": {"sites": {"Ca": {"Vzz_1e21_V_per_m2": 2.56, "asymmetry": 0.0, "isotope": "43Ca", "quadrupole_coupling_size_MHz": 2.52, "highest_NQR_line_MHz": 0.541}, "Y": {"Vzz_1e21_V_per_m2": 13.5, "asymmetry": 0.0}, "Sn": {"Vzz_1e21_V_per_m2": -4.95, "asymmetry": 0.0}, "O": {"Vzz_1e21_V_per_m2": 4.67, "asymmetry": 0.53, "Vzz_axis": "towards a neighbouring Sn", "isotope": "17O", "quadrupole_coupling_size_MHz": 2.89, "highest_NQR_line_MHz": 0.825}}}, "structure": {"cell": {"a": 5.802, "c": 14.476}, "sites": [["Ca", "3a", 0, 0, 0], ["Y", "6c", 0, 0, 0.286], ["Sn", "3b", 0, 0, 0.5], ["O", "18f", 0.0155, 0.2871, 0.5892]], "relaxed_in": "r²SCAN", "starting_structure": "a calculated one from the Alexandria database"}, "ground_state": {"method": "r²SCAN", "program": "dft", "energy_above_hull_meV_per_atom": 99, "magnetic_order": "none"}, "notes_on_the_results": {"notes": ["By Löwdin's projections, O's p orbital along the axis of Vzz holds 1.60 electrons, and the two across it 1.73 each on average. These counts move charge from anions to cations, so they compare only between sites with like neighbours, and to about 0.03 electron. In our tests an imbalance of under 0.2 electron followed the gradient poorly."]}, "run_times": {"this_property": ["r²SCAN single point with electric field gradients (10 atoms, 320 k-points): 7 s on 4 vCPUs (AMD EPYC).", "r²SCAN single point (10 atoms, 320 k-points): 12 s on 4 vCPUs (AMD EPYC).", "Together these used 76 vCPU-seconds."]}}